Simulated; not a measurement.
{"formula": "Ca2Cu5Ga5", "space_group": "Pmmm", "property": "orbital make-up of the electronic states", "method": {"name": "r²SCAN, with Löwdin's projections of the states", "program": "our DFT code", "known_error": "In our tests on 61 crystals, our DFT code and VASP agreed within 0.05 eV on a centre and 1 point on a share nine times in ten, but another choice of orbitals often changes a share by 10 to 60% of itself, and typically moves a centre by 0.1 eV, or by 0.3 for an early metal's d and 0.7 for a metal's p."}, "notes": ["Our DFT code projects the states on free atoms' orbitals, made orthogonal by Löwdin's method, and our own script averages over energy, so counts and shares are approximate.", "A shell's centre is the mean energy of the middle 80% of its filled states, over all its element's atoms, and its marks are the means around their 10% and 90% points. Its count includes its share of the bonds, so a formally empty shell has one too.", "Energies are from the Fermi level, and states are counted down to −12 eV, or −17 for Ga 4s and Ga 4p. A shell may have gaps between its marks, so its centre is a mean and needn't be a level. Weight in a distant band can pull a mark far out, and the centre too.", "Densities of states are of both spins, and are converged to about 5%, except beside narrow peaks and in dips. Those at the Fermi level are averaged over about 0.1 eV, so beside a steep edge they take in its tail.", "The rest of the states lies in shells that aren't named, such as most elements' outer s, or in no orbital, as between the atoms. Most metals' empty p shells aren't projected on, so their neighbours' counts and shares take in part of that weight.", "The empty d shell of Ca is projected on for the shares, and not for the counts.", "The d shell of Ca is wide enough to take in part of the neighbours' states, so its weight at the Fermi level can be too high."], "structure": {"cell": {"a": 3.999, "b": 5.246, "c": 9.329}, "sites": [["Ca", "1a", 0, 0, 0], ["Ca", "1g", 0, 0.5, 0.5], ["Cu", "1d", 0.5, 0, 0.5], ["Cu", "4v", 0.5, 0.2471, 0.2518], ["Ga", "1f", 0.5, 0.5, 0], ["Ga", "2q", 0, 0, 0.3344], ["Ga", "2r", 0, 0.5, 0.1857]], "relaxed_in": "r²SCAN", "starting_structure": "a calculated one from the Alexandria database"}, "values": {"filled_shells": {"Cu 3d": {"electrons_per_atom": 9.7, "centre_eV": -3.43, "lower_mark_eV": -4.4, "upper_mark_eV": -2.5}, "Ga 4s": {"electrons_per_atom": 1.3, "centre_eV": -6.82, "lower_mark_eV": -9.9, "upper_mark_eV": -1.6}, "Ga 4p": {"electrons_per_atom": 2.7, "centre_eV": -3.47, "lower_mark_eV": -7.7, "upper_mark_eV": -0.6}}, "states_at_the_fermi_level_per_eV_per_atom": 0.32, "mean_states_per_eV_per_atom_in_ranges_from_the_fermi_level": {"−1.5 to 0 eV": 0.37, "−0.3 to 0 eV": 0.37, "0 to 0.3 eV": 0.26, "0 to 1.5 eV": 0.3}, "shares_at_the_fermi_level_percent": {"Ga 4p": 41, "Ca 3d": 23, "Cu 3d": 12, "Ga 4s": 7, "the rest": 17}, "states_at_the_fermi_level_per_eV_per_atom_of_its_element": {"Ca 3d": 0.43, "Cu 3d": 0.093, "Ga 4s": 0.056, "Ga 4p": 0.31}}, "ground_state": {"method": "r²SCAN", "program": "our DFT code", "energy_above_hull_meV_per_atom": 52, "magnetic_order": "none"}, "notes_on_the_results": {"notes": ["Within 1.5 eV of the Fermi level the density of states, per eV and atom and averaged over about 0.1 eV, is highest (0.42) at −0.50 eV. Within 1.5 eV of the Fermi level it is lowest (0.25) at +0.20 eV."]}, "run_times": {"this_property": ["Our DFT code, r²SCAN single point with density of states, 2 runs (12 atoms, 252 k-points, 1,547-point k-mesh for the density of states): 28 to 29 s each on 16 vCPUs (AMD EPYC).", "Of these, the runs added for the analysis of the shells (methods run: r²SCAN) used 7.7 vCPU-minutes.", "Of these, the runs added for the analysis of the Fermi level (methods run: r²SCAN) used 7.5 vCPU-minutes.", "A calculation may also rest on runs that weren't added for it."]}}